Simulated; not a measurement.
{"formula": "C12H12FN5O3", "space_group": "P-1", "property": "orbital make-up of the electronic states", "method": {"name": "r²SCAN+rVV10, with Löwdin's projections of the states", "program": "our DFT code", "known_error": "In our tests on 61 crystals, our DFT code and VASP agreed within 0.05 eV on a centre and 1 point on a share nine times in ten, but another choice of orbitals often changes a share by 10 to 60% of itself, and typically moves a centre by 0.1 eV, or by 0.3 for an early metal's d and 0.7 for a metal's p."}, "notes": ["Our DFT code projects the states on free atoms' orbitals, made orthogonal by Löwdin's method, and our own script averages over energy, so counts and shares are approximate.", "A shell's centre is the mean energy of the middle 80% of its filled states, over all its element's atoms, and its marks are the means around their 10% and 90% points. Its count includes its share of the bonds, so a formally empty shell has one too.", "What a shell has below the lowest energy that is counted, as in the 2s bands of N, O and F, is left out, so its count can be short.", "Energies are from the valence-band top, and states are counted down to −12 eV. A shell may have gaps between its marks, so its centre is a mean and needn't be a level. Weight in a distant band can pull a mark far out, and the centre too.", "The shares of the highest filled and the lowest empty state are means over any states that are degenerate with them. Those within 0.3 eV can differ, since a flatter band nearby can outweigh that state.", "The rest of the states lies in shells that aren't named, such as most elements' outer s, or in no orbital, as between the atoms.", "The remaining notes are on the crystal's structure and ground state.", "In a crystal of molecules, the gap in r²SCAN+rVV10 was typically 35 to 45% narrower than by G₀W₀ in our tests."], "values": {"filled_shells": {"C 2p": {"electrons_per_atom": 2.5, "centre_eV": -5.13, "lower_mark_eV": -9.8, "upper_mark_eV": -0.8}, "H 1s": {"electrons_per_atom": 0.6, "centre_eV": -6.59, "lower_mark_eV": -10.0, "upper_mark_eV": -3.4}, "O 2p": {"electrons_per_atom": 4.8, "centre_eV": -3.14, "lower_mark_eV": -7.3, "upper_mark_eV": -0.7}, "N 2p": {"electrons_per_atom": 3.7, "centre_eV": -4.98, "lower_mark_eV": -9.8, "upper_mark_eV": -1.2}, "F 2p": {"electrons_per_atom": 5.3, "centre_eV": -5.82, "lower_mark_eV": -9.1, "upper_mark_eV": -3.0}}, "shares_within_0.3_eV_of_the_valence_band_top_percent": {"C 2p": 56, "N 2p": 39, "O 2p": 2, "F 2p": 1, "the rest": 1}, "shares_within_0.3_eV_of_the_conduction_band_bottom_percent": {"C 2p": 70, "N 2p": 17, "O 2p": 6, "the rest": 5}, "shares_of_the_highest_filled_state_percent": {"C 2p": 60, "N 2p": 36, "O 2p": 2, "F 2p": 1, "the rest": 1}, "shares_of_the_lowest_empty_state_percent": {"C 2p": 69, "N 2p": 13, "O 2p": 10, "F 2p": 1, "the rest": 7}}, "structure": {"cell": {"a": 7.067, "b": 8.214, "c": 10.937, "alpha": 109.1, "beta": 90.36, "gamma": 96.13}, "sites": [["C", "2i", 0.0407, 0.3232, 0.2531], ["C", "2i", 0.0259, 0.8041, 0.8624], ["C", "2i", 0.077, 0.2438, 0.794], ["C", "2i", 0.0829, 0.5665, 0.6747], ["C", "2i", 0.2158, 0.8226, 0.9038], ["C", "2i", 0.2403, 0.0532, 0.6776], ["C", "2i", 0.2738, 0.5782, 0.7146], ["C", "2i", 0.3162, 0.9158, 0.5848], ["C", "2i", 0.3354, 0.7096, 0.8296], ["C", "2i", 0.3517, 0.1446, 0.7897], ["C", "2i", 0.3953, 0.4469, 0.6345], ["C", "2i", 0.4076, 0.0108, 0.2725], ["H", "2i", 0.0336, 0.6733, 0.1693], ["H", "2i", 0.0705, 0.111, 0.0791], ["H", "2i", 0.0339, 0.4651, 0.5853], ["H", "2i", 0.1114, 0.8469, 0.4404], ["H", "2i", 0.1883, 0.3399, 0.2865], ["H", "2i", 0.275, 0.9218, 0.9917], ["H", "2i", 0.2805, 0.3653, 0.9506], ["H", "2i", 0.3067, 0.7205, 0.4125], ["H", "2i", 0.2649, 0.043, 0.2619], ["H", "2i", 0.3359, 0.6546, 0.0872], ["H", "2i", 0.3488, 0.5261, 0.1609], ["H", "2i", 0.4362, 0.2184, 0.4473], ["O", "2i", 0.2872, 0.5375, 0.0837], ["O", "2i", 0.3295, 0.3597, 0.5218], ["O", "2i", 0.4507, 0.5729, 0.3164], ["N", "2i", 0.0681, 0.1173, 0.6817], ["N", "2i", 0.2331, 0.815, 0.4738], ["N", "2i", 0.2444, 0.2651, 0.863], ["N", "2i", 0.4704, 0.8819, 0.1821], ["N", "2i", 0.4948, 0.8896, 0.6176], ["F", "2i", 0.48, 0.2649, 0.1281]], "relaxed_in": "r²SCAN+rVV10", "starting_structure": "a measured one from the Crystallography Open Database"}, "ground_state": {"method": "r²SCAN+rVV10", "program": "our DFT code", "energy_above_hull_meV_per_atom": 193, "magnetic_order": "none"}, "notes_on_the_results": {"notes": ["The remaining notes are on the crystal's structure and ground state.", "Its volume ends 8% smaller than in the measured structure from which it began. The calculation leaves out thermal and zero-point expansion."]}, "run_times": {"this_property": ["Our DFT code, r²SCAN+rVV10 single point with density of states (66 atoms, 48 k-points, 384-point k-mesh for the density of states): 5.9 min on 16 vCPUs (Intel Xeon)."]}}